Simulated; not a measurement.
{"formula": "KIn(TeO3)2", "space_group": "Pnma", "property": "relaxed structure and ground state", "method": {"name": "vdW-DF2", "program": "VASP 6.6.1", "in_general": "The crystal is relaxed with density functional theory in VASP, a plane-wave PAW code, using vdW-DF2, a nonlocal van der Waals functional, with spin. DFT starts from a learned potential's guess (PET-MAD or PET-OMat) where that lies near the starting structure, and from the starting structure too where the guess goes far. A few collinear magnetic orders are tried wherever a moment survives, and the relaxation keeps the starting symmetry unless such an order lowers it. All this is at 0 K, for perfectly ordered crystals, without zero-point energy, spin–orbit coupling or a Hubbard U. VASP gives the energies, forces and stresses, and our own optimiser moves the atoms and the cell, with the stress corrected for the finite cutoff."}, "structure": {"cell": {"a": 13.71, "b": 6.004, "c": 8.619}, "sites": [["K", "4c", 0.1241, 0.25, -0.0016], ["In", "4c", 0.4037, 0.25, 0.7901], ["Te", "4c", 0.1997, 0.25, 0.5064], ["Te", "4c", 0.426, 0.25, 0.2141], ["O", "4c", 0.3372, 0.25, 0.5537], ["O", "4c", 0.4844, 0.25, 0.0116], ["O", "8d", 0.0038, 0.5074, 0.8048], ["O", "8d", 0.2079, 0.0042, 0.3638]], "relaxed_in": "vdW-DF2", "starting_structure": "a measured one from the Crystallography Open Database", "before_relaxation": {"space_group": "Pnma", "cell": {"a": 13.304, "b": 5.834, "c": 8.251}, "sites": [["K", "4c", 0.1306, 0.25, 0.005], ["In", "4c", 0.4074, 0.25, 0.7878], ["Te", "4c", 0.1974, 0.25, 0.5109], ["Te", "4c", 0.4248, 0.25, 0.214], ["O", "4c", 0.3361, 0.25, 0.5518], ["O", "4c", 0.4877, 0.25, 0.0118], ["O", "8d", 0.006, 0.5072, 0.8063], ["O", "8d", 0.2014, 0.0056, 0.3662]]}}, "values": {"volume_Å3_per_atom": 17.74, "density_g_per_cm3": 4.73, "formation_energy_eV_per_atom": -1.501, "band_gap_eV": 2.77, "least_direct_gap_eV": 2.77, "magnetic_order": "none"}, "measured": ["Measured at 298 K: a = 13.304 Å, b = 5.834 Å and c = 8.251 Å (Bae et al., Inorganic Chemistry, 2014; COD 4341255). The relaxed volume is 10.8% larger. In the measured cell, the relaxed fractional coordinates put every atom within 0.11 Å of its measured place."], "notes_on_the_results": {"notes": ["Relaxed KIn(TeO₃)₂: space group Pnma, 40 atoms in the primitive cell, 17.74 Å³ per atom, 4.73 g/cm³", "Neighbours: K has 8 O at 2.81 to 3.09 Å [2 more O at 3.66 Å]. In has 6 O at 2.21 to 2.25 Å [InO₆ octahedron, angles 85 to 96°]. Te1 and Te2 have 3 O at 1.91 to 1.93 Å [TeO₃ trigonal pyramid]. O1 and O3 have 1 Te at 1.91 to 1.93 Å, 1 In at 2.22 to 2.23 Å (Te–O–In 126 to 134°) and 2 K at 2.81 to 3.09 Å. O2 has 1 Te at 1.92 Å and 1 In at 2.21 Å (Te–O–In 125°). O4 has 1 Te at 1.92 Å, 1 In at 2.25 Å (Te–O–In 131°) and 1 K at 3.00 Å. The shortest K–In distance is 3.91 Å.", "Formation energy: −1.501 eV per atom, from bcc K (space group Im-3m), tetragonal In (space group I4/mmm), trigonal Te (space group P3_121) and O₂ molecules.", "Magnetism: no moments survive from a start with parallel spins.", "Band gap (vdW-DF2): 2.77 eV, direct, at Γ."]}, "run_times": {"this_calculation": ["The learned potential PET-MAD, first guess at the structure, which DFT may not use (40 atoms): 16 s on 4 vCPUs (AMD EPYC).", "VASP, vdW-DF2 single point, 2 runs (40 atoms): 2.8 min (8 k-points, spin-polarised, light settings) and 4.5 min (36 k-points) on 32 vCPUs.", "The learned potential PET-OMat, finite-difference Hessian to precondition DFT's relaxation (40 atoms): 14 s on 4 vCPUs (AMD EPYC).", "VASP, vdW-DF2 relaxation (40 atoms, 8 k-points, 5 steps): 8.6 min on 32 vCPUs (Intel Xeon).", "VASP, vdW-DF2 single point with band energies (40 atoms, 12 k-points, bands at 88 k-points): 24 min on 32 vCPUs (Intel Xeon).", "Together these used 21 vCPU-hours."]}}